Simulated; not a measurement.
{"formula": "Mg2HgS3", "space_group": "Fdd2", "property": "point defect", "of": {"defect": "Hg on Mg's site", "site": ["Mg", "16b", 0.0015, 0.1657, 0.4978]}, "method": {"name": "DD-RSH-CAM supercell at one k-point, with the atoms held where r²SCAN left them after a search in PBEsol, and corrected for its size", "program": "VASP 6.6.1, with our DFT code for the band gap and the permittivities, and pydefect 0.10.1 for the correction"}, "notes": ["VASP then ran DD-RSH-CAM on four of the defect's structures and on the perfect cell, with the atoms held. Those are the states that were stable in r²SCAN or might become so, and the hybrid hasn't tested any other charge. The valence-band top is the perfect cell's highest level, moved by r²SCAN's step from its k-point to the true top, and the gap of 3.5 eV is DD-RSH-CAM's by our DFT code. These values leave out spin–orbit coupling, which hardly changes the ground state's gap. DD-RSH-CAM's share of exact exchange falls from 100% at short range to 21% at long range, which is the inverse of the crystal's electronic permittivity, and is half way between at 0.4 Å.", "An electron that might trap itself beside it wasn't sought. This Hg has no valence electron left to give once the defect's charge is 0, so at +2 the further holes are on the host's atoms. Only the nearest neighbours are listed, so longer bonds may be left out.", "The remaining notes are on the crystal's structure and ground state.", "The gap in r²SCAN is typically 20 to 30% too narrow, by our tests."], "structure": {"cell": {"a": 8.116, "b": 24.353, "c": 11.504}, "sites": [["Mg", "8a", 0, 0, 0], ["Mg", "8a", 0, 0, 0.4986], ["Mg", "16b", 0.0015, 0.1657, 0.4978], ["Hg", "16b", 0.0004, 0.3312, 0.4989], ["S", "16b", 0, 0.2455, 0.3684], ["S", "16b", 0.0102, 0.0811, 0.875], ["S", "16b", 0.0092, 0.4173, 0.8775]], "relaxed_in": "r²SCAN", "starting_structure": "a calculated one from the Alexandria database"}, "values": {"host_band_gap_eV": 3.49, "stable_charges": [2, 0], "transition_levels": [{"charges": "+2/0", "above_valence_band_eV": 0.65, "below_conduction_band_eV": 2.84}]}, "ground_state": {"method": "r²SCAN", "program": "our DFT code", "energy_above_hull_meV_per_atom": 34, "magnetic_order": "none"}, "notes_on_the_results": {"notes": ["Charges from +2 to −2 were calculated, in a supercell of 72 atoms whose images lie 11.5 Å apart. There, at one mean-value k-point, away from Γ, VASP relaxed 18 defect structures with PBEsol, and then, with r²SCAN, the best at each charge that the defect held. A relaxation stops, often at its first step in the second functional, once it is predicted to gain under 4 meV more in the first or 8 meV in the second, and that gain is counted. One that runs out of steps may have up to 50 meV left. The size correction (after Kumagai and Oba) uses a static permittivity of 9.1 to 9.9 by axis. Of three sites it is on the one that is lowest at a charge of 0, by 0.00 and 0.01 eV in PBEsol. Its other charges were started only there, and on another site its levels may differ.", "As the Fermi level rises through the gap, the defect's charge goes from +2 to 0. (+2/0) lies 0.65 eV above the valence-band top and 2.84 eV below the conduction-band bottom. It takes more than one electron at once (negative U), and there the charge +1 lies 0.47 eV higher. No negative state was found to be stable in the gap.", "Counting from the valence-band top, the study from r²SCAN's energies, in HSE06's gap of 2.7 eV, has (+2/0) at 0.16 eV. That puts (+2/0) 2.59 eV below HSE06's conduction-band bottom.", "At a charge of 0, it has 4 S at 2.58 Å, where Mg had 4 S at 2.45 Å. At a charge of +2, it has 2 S at 2.38 Å, where Mg had 4 S at 2.45 Å (of which 2 S are now 2.91 to 2.99 Å away), and lies 1.0 Å off the site, and 2 S atoms have moved 0.8 to 1.1 Å off their sites, and two S have formed a bond of 2.12 Å."], "on_the_method": {"known_error": "This sort of defect wasn't checked systematically, but donors' levels deeper than 0.1 eV were 0.4 eV from measured ones on average, and anion vacancies' 0.2 eV."}}, "run_times": {"this_property": ["Our DFT code, r²SCAN DFPT permittivity and Born charges with their ground state (24 atoms, 32 k-points, further k-points of its own for the field's response): 2.0 min on 16 vCPUs (AMD EPYC).", "Our DFT code, RPA@r²SCAN dielectric matrix at one q-point with its ground state (24 atoms, 2 k-points, 2,371 empty bands, 100 eV screening cutoff): 3.1 min on 16 vCPUs (AMD EPYC).", "Our DFT code, DD-RSH-CAM single point (24 atoms, 25 k-points): 3.0 min on 32 vCPUs (AMD EPYC).", "Our DFT code, r²SCAN single point (24 atoms, 25 k-points): 18 s on 4 vCPUs (AMD EPYC).", "Our DFT code, HSE06 single point (24 atoms, 25 k-points): 1.7 min on 32 vCPUs (AMD EPYC).", "Our DFT code, r²SCAN single point with band energies (24 atoms, 32 k-points, bands at 4 k-points): 32 s on 4 vCPUs (AMD EPYC).", "Our DFT code, r²SCAN DFPT Γ-point phonons, permittivity and Born charges with their ground state (24 atoms, 32 k-points, further k-points of its own for the field's response): 3.4 min on 16 vCPUs (AMD EPYC).", "pydefect, finite-size charge corrections, 21 runs: 2 to 8 s each on 4 vCPUs (AMD EPYC), summing to 61 s.", "Its runs, timed or not, include those on the perfect crystal, and the semilocal search for the defect's structures."]}}